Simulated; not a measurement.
{"formula": "VFeB3", "space_group": "Cmcm", "property": "magnetic ground state among collinear orders", "method": {"name": "r²SCAN", "program": "dft", "known_error": "On metals of V to Ni other than oxides and halides in our tests, it told rightly whether a magnet has a net moment or is an antiferromagnet in 82 of 96, made strong magnets' net moments 14% too large on average, and gave moments to 13 of 22 that have no magnetic order. Its competing phases and elements may have used one too. Put on one zero, their energies agreed within 0.13 meV per atom in nine of ten, but about one magnetic run in fifty ended in another state."}, "notes": ["The moments are spins alone, and a site's is that within a sphere whose radius is about 0.4 of its atom's shortest bond.", "r²SCAN can give a metal moments that are too large, or that the real one lacks, and can choose the wrong order."], "caution": "Some of these results are doubtful; see the notes after them.", "structure": {"cell": {"a": 2.992, "b": 17.698, "c": 2.959}, "sites": [["V", "4c", 0, 0.0726, 0.25], ["Fe", "4c", 0, 0.7963, 0.25], ["B", "4c", 0, 0.3774, 0.25], ["B", "4c", 0, 0.4752, 0.25], ["B", "4c", 0, 0.6776, 0.25]], "relaxed_in": "r²SCAN", "starting_structure": "a calculated one from the Alexandria database"}, "values": {"magnetic_order": "antiferromagnetic", "kind_of_order_is_decided_in_this_method": true, "net_moment_μB_per_formula_unit": 0.0, "site_moments_μB": {"V": [0.24, -0.24], "Fe": [1.55, -1.55]}, "list_of_orders": [{"order": "the ground state's order (spins opposed in all of the Fe–Fe pairs at 2.65 Å and all at 7.42 Å)", "energy_meV_per_magnetic_atom": -6.8}, {"order": "spins opposed in all of the Fe–Fe pairs at 2.65 Å and none at 7.42 Å", "energy_meV_per_magnetic_atom": -5.7}, {"order": "parallel spins", "energy_meV_per_magnetic_atom": 0}, {"order": "spins opposed in none of the Fe–Fe pairs at 2.65 Å and all at 7.42 Å", "energy_meV_per_magnetic_atom": 8.1}]}, "ground_state": {"method": "r²SCAN", "program": "dft", "energy_above_hull_meV_per_atom": 0}, "notes_on_the_results": {"notes": ["By their coarse meshes of k-points, the list's energies can be several meV off.", "Spins are opposed in all of the Fe–Fe pairs at 2.67 Å and in none at 2.96 Å. The spins form alternating (010) layers, 1.6 to 7.2 Å apart.", "This is the lowest state found from 15 collinear starts. The list's distances and energies, per Fe, are from rougher runs with fewer k-points, on the structure relaxed from parallel spins. With the two compared states relaxed and with the full k-points, this state lies 21 meV per Fe below parallel spins. The list leaves out further states, from +18.8 up."]}}